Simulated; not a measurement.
{"step": "CHNH2* → CHNH* + H*", "face": "CoSi₂(110)", "about": "Part of a network of reactions for the thermal atomic layer deposition of CoSi2 on itself. The slab was cut from the crystal at rev-vdW-DF2's lattice (a = 5.349 Å), and is 7.6 Å thick, with its lowest 60% of atoms held and Co and Si outermost. In rev-vdW-DF2 its surface energy is 16% above that of the lowest face that was tried, (111), at chemical potentials midway between those of the film's equilibria with its two neighbouring solids. In rev-vdW-DF2's tests of this slab with Cl, CO and an adatom, a finer k-mesh than the energies' moved an energy of adsorption by up to 0.03 eV (1.8%), a wider cell (where the site was the same) by 0.02 eV (1.3%), and more held layers by 0.03 eV (1.8%), where the percentages are of those energies' mean size.", "method": "Plane-wave PAW DFT in our DFT code. rev-vdW-DF2 made the structures and vibrations, from starts that learned potentials proposed, and r²SCAN+rVV10, optB88-vdW and RPBE are single points on those structures. optB88-vdW is close kin to rev-vdW-DF2, so their agreement shows little, and RPBE has no dispersion, so it binds large fragments too weakly. A star marks what is adsorbed. Each fragment is alone in its cell on a clean face, where a film that grows is crowded and rough. Energies are electronic, with no zero-point energy unless they say so. The slab is Co30Si60, with its lowest 54 atoms held, in a cell of 1.21 nm² by 22.5 Å, with a dipole correction. Its k-mesh is 2×2 shifted for structures and 3×3 shifted for energies, which are extrapolated from a Gaussian smearing of 0.2 eV. Each energy had a search for lower electronic states. rev-vdW-DF2's also tested for a magnet, and the other methods have spin only where it found one. Wavenumbers are with the slab held still, so by the reduced mass the stretch of a bond to one of its atoms is too low, by up to about half where that atom is much the lighter. Reactants and products are each at their lowest found, and apart, from runs that aren't among those timed here. Atoms count as bonded within 1.22 times the sum of their covalent radii plus 0.1 Å, and hollows of different stacking aren't told apart.", "search": "The learned potential PET-MAD began 18 scans and 40 guesses with the bonds half made, and refined the lowest, which it also tried at 24 other places. Another learned potential climbed from 32 copies of the lowest tops. DFT tried 3 of the lowest paths, and a lower one may exist. Moves between sites and conformers are taken to be faster than the step. One calculator jumped between all these structures, which is the likely cause of any warning on its trajectory's energy.", "known_errors": ["Against 15 barriers of small molecules on Ru, Rh, Ir and NiAl, derived from measurements (three are those of functionals that match molecular beams, one of them RPBE), the mean absolute error was 0.41 eV (46% of the mean size) in rev-vdW-DF2, 0.50 (55%) in r²SCAN+rVV10, 0.35 (39%) in optB88-vdW and 0.16 (18%) in RPBE. On average rev-vdW-DF2 put the 7 from the gas 0.56 eV (77%) too low, the 5 splittings on the surface 0.29 eV (31%) too low and the 3 recombinations 0.28 eV (22%) too high. In rev-vdW-DF2, 29 differences between them of over 0.2 eV (0.87 on average) were 58% off, and 86% had the right sign. So rev-vdW-DF2 missed our pass mark (0.2 eV and 25%, with differences under 50% off and 85% right in sign). RPBE met it. Trends between faces are barely tested. No measured case had a halogen, a precursor or a large ligand, or was on Mo or a silicide.", "A random 162 steps were searched again on PET-MAD alone, about three times as hard and from another seed. In rev-vdW-DF2 its top was over 0.1 eV lower (about 14% of a typical barrier) in 24, and that much higher in 11. Only 10 of the lower ones were converged saddles that lead to the products, and those were at most 0.5 eV lower.", "As a test of the program alone, VASP made r²SCAN+rVV10 single points on the same structures for 1099 steps of smaller fragments without spin. Its barriers differed from our DFT code's by a mean 0.004 eV (0.6% of their mean size), and by at most 0.03."], "outcome": "The top is a saddle that was converged on DFT's forces, with a negative curvature along its mode. DFT relaxations from its two sides gave the structures before and after it. Those could stop at 0.05 eV/Å, so either may be a shelf and no true minimum.", "top_above_the_reactants_eV": {"rev-vdW-DF2": 0.92, "r²SCAN+rVV10": 0.98, "optB88-vdW": 0.98, "RPBE": 1.05, "range": "0.13 eV, 13% of their mean size (0.06 eV without RPBE)"}, "reaction_energy_eV": {"rev-vdW-DF2": -0.1, "r²SCAN+rVV10": -0.11, "optB88-vdW": -0.2, "RPBE": -0.13, "range": "0.10 eV, 74% of their mean size (0.10 eV without RPBE)", "signs": "agree"}, "rates": {"about": "By transition-state theory, at kT/h over the highest in free energy of the top and the two sides, with no tunnelling, diffusion or count of equivalent paths. Where two fragments meet, a constant is per site, and is to be multiplied by both coverages. The adsorbate's atoms vibrate harmonically on a rigid slab, with imaginary modes and those under 50 cm⁻¹ raised to that, which understates the entropy of what is loosely bound.", "°C": [200, 300, 400], "forward": {"rev-vdW-DF2_zero_point_change_to_the_top_eV": -0.23, "rev-vdW-DF2_prefactor_over_the_top_at_300_°C_per_s": "5.9e+12", "log10_rate_constant_per_s": {"rev-vdW-DF2": [5.3, 6.7, 7.6], "r²SCAN+rVV10": [4.7, 6.2, 7.2], "optB88-vdW": [4.7, 6.1, 7.2], "RPBE": [3.9, 5.5, 6.7], "range": [1.4, 1.2, 0.9], "range_without_RPBE": [0.6, 0.6, 0.4]}}, "backward": {"rev-vdW-DF2_zero_point_change_to_the_top_eV": -0.09, "rev-vdW-DF2_prefactor_over_the_top_at_300_°C_per_s": "4.8e+12", "log10_rate_constant_per_s": {"rev-vdW-DF2": [2.7, 4.5, 5.8], "r²SCAN+rVV10": [2.0, 3.9, 5.3], "optB88-vdW": [1.0, 3.1, 4.6], "RPBE": [0.9, 3.0, 4.5], "range": [1.8, 1.5, 1.3], "range_without_RPBE": [1.7, 1.4, 1.2]}}}, "in_rev-vdW-DF2": {"apart": {"CHNH2*": "C to 1 Co and 1 Si; N to 1 Co", "CHNH*": "C to 1 Si; N to 1 Si", "H*": "H to 1 Co and 1 Si"}, "along_the_path": {"before": {"eV_against_the_top_on_the_structures_mesh": -0.58, "parting_N3–H5_Å": 1.05, "bonded": "C to 1 Co and 1 Si; N to 1 Si"}, "top": {"eV_against_the_top_on_the_structures_mesh": 0.0, "parting_N3–H5_Å": 1.5, "bonded": "C to 1 Co and 1 Si; N to 1 Si"}, "after": {"eV_against_the_top_on_the_structures_mesh": -0.97, "parting_N3–H5_Å": 2.98, "bonded": "C to 1 Co and 1 Si; N to 1 Co and 1 Si; H to 1 Co and 1 Si"}}, "at_the_top": {"bonds_to_the_slab_Å": {"C1–Si(s)": [1.9], "C1–Co(s)": [2.01], "N3–Si(s)": [1.93]}, "own_bonds_Å": {"C1–H2": 1.1, "C1–N3": 1.44, "N3–H4": 1.03}, "bader_charge_e": -1.27, "bader_charges_e": {"C1": -0.49, "H2": 0.04, "N3": -1.24, "H4": 0.37, "H5": 0.05}, "work_function_eV": {"clean": 5.09, "with_it": 4.63}, "d_band_centre_of_the_bonded_atoms_when_clean_eV": -1.17, "largest_move_of_a_slab_atom_Å": 0.26, "wavenumbers_cm-1": "1265i 263 300 361 438 543 715 742 809 1002 1068 1146 1290 2985 3319", "structure_Å": "C1 0.00 0.00 1.33; H2 0.23 0.39 2.33; N3 -0.47 -1.36 1.31; H4 -0.50 -1.78 2.25; H5 -1.88 -1.58 0.87; Co(s) 1.53 -0.07 0.03; Si(s) -0.54 1.30 0.06; Si(s) 0.63 -2.27 0.02"}}, "run_times": ["a search for a fragment's poses with the learned potential PET-MAD (95 atoms): 214 s on 16 vCPUs (Intel Xeon).", "a search for a step's saddles with the learned potential PET-MAD (95 atoms): 575 s on 16 vCPUs (AMD EPYC).", "rev-vdW-DF2 search for a saddle and its ends in our DFT code, with the learned potential PET-MAD choosing the steps (95 atoms): 676 s on 16 vCPUs (AMD EPYC).", "rev-vdW-DF2 relaxation of a slab in our DFT code (90 atoms): 25 s on 16 vCPUs (AMD EPYC).", "rev-vdW-DF2 single point on a slab in our DFT code, with a search for lower electronic states, 3 runs (90 to 95 atoms): 28 to 276 s each on 16 vCPUs (AMD EPYC, Intel Xeon).", "r²SCAN+rVV10 single point on a slab in our DFT code, with a search for lower electronic states, 2 runs (90 to 95 atoms): 135 to 234 s each on 16 vCPUs (AMD EPYC, Intel Xeon).", "optB88-vdW single point on a slab in our DFT code, with a search for lower electronic states, 2 runs (90 to 95 atoms): 46 to 87 s each on 16 vCPUs (Intel Xeon).", "RPBE single point on a slab in our DFT code, with a search for lower electronic states, 2 runs (90 to 95 atoms): 34 to 50 s each on 16 vCPUs (AMD EPYC, Intel Xeon).", "searches for saddles and their ends with a learned potential, and not DFT (95 atoms): 29 s on one shared H100.", "rev-vdW-DF2 force constants of an adsorbate by finite differences in our DFT code (95 atoms): 367 s on 16 vCPUs (AMD EPYC)."]}